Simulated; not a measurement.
{"formula": "Ag2HfF6", "space_group": "P-62m", "property": "point defect", "of": {"defect": "O on F's site", "site": ["F", "3f", 0.2279, 0, 0]}, "method": {"name": "r²SCAN supercell at one k-point, searched from several starting structures in PBEsol, relaxed in VASP, given its energies by single points in our DFT code, corrected for its size, and set against HSE06's band edges", "program": "VASP 6.6.1 for the supercells' structures, with our DFT code for their energies, our DFT code for the band edges and the permittivity, and pydefect 0.10.1 for the correction", "known_error": "Twenty-four acceptors' levels were 0.26 eV from measured ones on average, and mostly too deep, and localised holes were up to 0.8 eV too deep; formation energies were 0.5 eV off for Schottky and Frenkel pairs, nearly all in halides, and a like calculation of neutral oxygen vacancies was 0.8 eV off. All those tests but the oxygen vacancies' had VASP's energies for the supercells, and not our DFT code's. The cells weren't relaxed again in our DFT code, which would usually change the energies only slightly. A capture's relaxation and emission peak are more sensitive to that."}, "notes": ["The remaining notes are on the crystal's structure and ground state.", "r²SCAN puts Cu's and Ag's filled d levels too high, so such a compound's gap is typically 1 to 2 eV too narrow, and can close.", "With spin–orbit coupling a gap in r²SCAN is usually too narrow, so it needn't be nearer the real one than the gap without."], "caution": "Some of these results are doubtful; see the notes after them.", "structure": {"cell": {"a": 6.143, "c": 3.411}, "sites": [["Ag", "2c", "1/3", "2/3", 0], ["Hf", "1b", 0, 0, 0.5], ["F", "3f", 0.2279, 0, 0], ["F", "3g", 0.664, 0, 0.5]], "relaxed_in": "r²SCAN", "starting_structure": "a calculated one, made by putting other elements into a structure from the Materials Project or the Crystallography Open Database and relaxing it with the learned potential PET-OMat"}, "values": {"host_band_gap_eV": 4.57, "stable_charges": [0, -1], "further_charges_may_be_stable": true, "transition_levels": [{"charges": "0/-1", "above_valence_band_eV": 2.28, "below_conduction_band_eV": 2.29, "kind": "hole localised at the defect"}], "formation_energy_with_fermi_level_at_valence_band_top_eV": {"0": 1.69, "-1": 3.97}, "formation_energy_with_fermi_level_in_mid_gap_eV": 1.69, "growth_for_these_energies": {"favours_the_defect": "most", "chemical_potentials_from_elements_at_0_K_eV": {"O": -1.1, "F": -2.01}, "in_equilibrium_with": ["the phases into which the crystal would decompose, in its place", "O₂ gas at 1000 K and 1 bar", "solid AgF from our own calculations", "solid Ag₅F₄ from our own calculations"]}, "unpaired_electrons": {"0": 1, "-1": 0}, "capture_of_a_carrier": {"charge_before": 0, "captures": "electron", "zero_phonon_line_eV": 2.29, "relaxation_energy_eV": 1.22, "mean_phonon_energy_meV": 44, "huang_rhys_factor": 27.7, "classical_barrier_to_nonradiative_capture_eV": 0.23, "emission_peak_if_radiative_eV": 1.07, "emission_width_at_300_K_eV": 0.66}}, "ground_state": {"method": "r²SCAN", "program": "our DFT code", "energy_above_hull_meV_per_atom": 15, "magnetic_order": "none"}, "notes_on_the_results": {"notes": ["Charges from +1 to −1 were calculated, in a supercell of 81 atoms whose images lie 10.2 Å apart. There, at one mean-value k-point, away from Γ, VASP relaxed ten defect structures with PBEsol, and then, with r²SCAN, the best at each charge that the defect held. A relaxation stops, often at its first step in the second functional, once it is predicted to gain under 4 meV more in the first or 8 meV in the second, and that gain is counted. One that runs out of steps may have up to 50 meV left. The size correction (after Kumagai and Oba) uses a static permittivity of 7.4 to 13.4 by axis. Of two sites it is on the one that is lowest at a charge of −1, by 0.41 eV in PBEsol. Its other charges were started only there, and on another site its levels may differ.", "Aligned by the mean electrostatic potential, HSE06's valence-band top lies 1.08 eV below r²SCAN's, and its conduction-band bottom 0.55 eV above r²SCAN's, whose gap is 2.93 eV with the supercell's settings. These values leave out spin–orbit coupling, which narrows the ground state's gap by 0.21 eV. Unless it is said below, a deep level stays put while those edges move, so its depth changes by that edge's shift.", "The formation energies and levels are from single points in our DFT code with r²SCAN, at the same k-point, on the structures that VASP relaxed: the perfect cell's and the defect's at charges of +1, 0 and −1, and also as the trapped hole distorts it. The elements' energies are our DFT code's too, as the chemical potentials are. The structures, the spins, the orbitals that decide which states count and the relaxation that follows a capture are VASP's. So are r²SCAN's own gap and band edges above, and the energy by which the perfect crystal traps a carrier, which therefore compares only roughly with the energies here.", "At the level (0/−1) the hole is localised on a single Ag (one with 1 F and 1 O neighbours). Its energy is taken from the orbital that it empties, in the distorted cell with that orbital filled, since r²SCAN would spread it out, and moves with the valence-band top from r²SCAN to HSE06. It isn't known whether the defect can turn positive, since no starting structure put a second hole into the first one's distortion.", "At a charge of −1, it has 2 Hf at 2.05 Å, 2 Ag at 2.32 Å and 6 F at 2.47 to 2.62 Å, where F had 2 Hf at 2.21 Å, 6 F at 2.43 to 2.50 Å and 2 Ag at 2.44 Å. At a charge of 0 the defect has the localised hole. 62% of its orbital is on one Ag, with 23% on one O nearby. The Ag's bond to O, of 2.32 Å, shortens by 0.24 Å, and its bond to F, of 2.49 Å, lengthens by 0.07 Å.", "These energies put the crystal 7 meV per atom above its competing phases of other formulas, which is within the functional's error, so it is taken as level with them, which narrows the chemical potentials' range or fixes them.", "At a charge of 0 the defect can capture an electron from the conduction-band bottom, which frees 2.29 eV. The atoms then move, by 5.9 amu^½ Å in mass-weighted distance, and give 1.22 eV to phonons, so the emission peaks at 1.07 eV. Of that relaxation, 0.42 eV is the correction for the cell's size, mostly for the ions' polarisation beyond it. The motion and its forces are only those within the cell. By the forces that set off that motion, the phonons' mean energy is 44 meV, and so the Huang–Rhys factor is 28. That makes the band 0.55 eV wide at half its height in the cold, and 0.66 eV at 300 K. The two states' parabolas cross 0.23 eV up, which is the classical barrier to capture without light. Any error in HSE06's gap passes into these energies. Stiff modes rule the phonons' mean energy, so the Huang–Rhys factor is a lower bound. In our tests in GaN, this method's emission peaks were 0.15 to 0.9 eV too low.", "At a charge of +1, r²SCAN's own state would be stable. It is left out, since this method can't put a further hole's energy on the same footing as the trapped first one's, so the defect may well turn positive.", "These further numbers aren't settled. A state at a charge of +1 isn't counted, since this method can't put a further, loosely held hole on the same footing as the trapped first one. If it is counted, then by r²SCAN's own states, at +1, 0 and −1, without the trapped one, (+1/0) lies 0.77 eV above the valence-band top.", "By this method a hole also traps itself in the perfect crystal, by 1.34 eV, so no more than the rest of its depth binds it to the defect.", "F₂ and O₂ are taken as no richer than at 1000 K and 1 bar, and all else is at 0 K. With the Fermi level less than 0.60 eV below the conduction-band bottom its energy is below zero, so it would form until it had pushed the Fermi level back.", "Only the nearest neighbours are listed, so longer bonds may be left out. HSE06 often makes so wide a gap too narrow, by a few tenths of an eV or, in the widest, by over 2 eV, so levels may lie further from one edge or both than is given, and one just inside the true gap may be missed. The edges' error also passes into the formation energies of charged states, and of those with a shallow or localised carrier.", "The remaining notes are on the crystal's structure and ground state.", "The crystal lies 15 meV per atom above another structure of this formula, one built by analogy with a form of K₂HfF₆, in space group C2/c."]}, "run_times": {"this_property": ["Our DFT code, r²SCAN single point (9 atoms, 112 k-points): 7 s on 4 vCPUs (Intel Xeon 6975P-C).", "Our DFT code, HSE06 single point with band energies (9 atoms, 54 k-points, bands at 1 k-point): 14 s on 16 vCPUs (AMD EPYC).", "Our DFT code, r²SCAN single point with band energies (9 atoms, 225 k-points, bands at 4 k-points): 7 s on 4 vCPUs (Intel Xeon 6975P-C).", "Our DFT code, r²SCAN DFPT Γ-point phonons, permittivity and Born charges with their ground state (9 atoms, 112 k-points, further k-points of its own for the field's response): 44 s on 4 vCPUs (AMD EPYC).", "pydefect, finite-size charge corrections, 17 runs: 2 to 5 s each on 4 vCPUs (AMD EPYC), summing to 47 s.", "Our DFT code, r²SCAN single point, 5 runs (81 atoms, 1 k-point): from 35 s (charged cell) to 1.7 min on 4 vCPUs (Intel Xeon), summing to 5.5 min.", "Our DFT code, r²SCAN single point with band energies (9 atoms, 225 k-points, bands at 19 k-points): 10 s on 4 vCPUs (Intel Xeon).", "Its runs, timed or not, include those on the perfect crystal, and any on an element, but not those behind its hull of competing phases."]}}